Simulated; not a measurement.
{"formula": "Pb3V2O8", "space_group": "R-3m", "property": "elastic stiffness", "method": {"name": "r²SCAN, from the stresses under small strains with the atoms relaxed, at 0 K", "program": "dft", "known_error": "In our tests of r²SCAN on semiconductors and insulators without moments, the bulk modulus was typically 6% from the measured one (167 crystals), and the shear modulus 4%, mostly too high (57)."}, "notes": ["The values leave out spin–orbit coupling.", "The remaining notes are on the crystal's structure and ground state.", "A real form can lie above another if it is made at high pressure or temperature. DFT can also misrank two forms, as r²SCAN puts rutile above anatase, and hcp Co above bcc.", "In our tests on thirteen oxides of pentavalent V, the gap in r²SCAN was from 13% narrower than the measured one to 30% wider, and more often wider.", "With spin–orbit coupling a gap in r²SCAN is usually too narrow, so it needn't be nearer the real one than the gap without."], "caution": "Some of these results are doubtful; see the notes after them.", "structure": {"cell": {"a": 5.7, "c": 20.129}, "sites": [["Pb", "3a", 0, 0, 0], ["Pb", "6c", 0, 0, 0.2015], ["V", "6c", 0, 0, 0.4047], ["O", "6c", 0, 0, 0.3208], ["O", "18h", 0.1643, 0.8357, 0.5669]], "relaxed_in": "r²SCAN", "starting_structure": "a calculated one from the Materials Project"}, "values": {"bulk_modulus_GPa": null, "shear_modulus_GPa": null, "young_modulus_GPa": null, "poisson_ratio": null, "elastically_stable": null, "elastic_constants_GPa": null, "density_g_per_cm3": 7.49}, "ground_state": {"method": "r²SCAN", "program": "dft", "energy_above_hull_meV_per_atom": 22, "magnetic_order": "none"}, "notes_on_the_results": {"notes": ["Two cells with opposite strains lie on average 0.04 meV per atom lower than they would if their stress were linear in the strain, so the stresses give no reliable elastic constants. That happens where the structure is a shallow saddle at 0 K, so that a small strain of either sign tips its atoms off their places.", "A linear fit to the stresses all the same gives, in GPa, C₁₁ = 43.3, C₁₂ = 106, C₁₃ = 46.7, C₃₃ = 134, C₄₄ = −22.3, C₁₄ = 46.3 (atoms relaxed under strains of about 1%, x along a and y in the plane of a and b). By those the crystal would be mechanically unstable, but such a fit can't show that it is. These numbers may be far off, and don't count as results.", "The remaining notes are on the crystal's structure and ground state.", "The crystal lies 22 meV per atom above another structure of this formula, one from the Materials Project in space group P2_1/c."]}, "run_times": {"this_property": ["r²SCAN relaxation in a fixed cell for the elastic constants, 5 runs (13 atoms, 108 k-points): from 8 s (1 step) to 81 s (6 steps) on 4 vCPUs (Intel Xeon), summing to 3.7 min."]}}